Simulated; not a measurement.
{"film": "amorphous InGaZnO₄", "defect": "an oxygen vacancy", "series": "Oxygen vacancies in amorphous InGaZnO₄, from site to site", "method": "Plane-wave PAW DFT in our DFT code, at the one k-point (¼, ¼, ¼) and at the film's own fixed lattice. r²SCAN found the structures, with the middle of a smooth cutoff at 330 eV in the searches and then at 540 eV. HSE06, DD-PBE0 and HISS are single points at those structures, at 510 eV. DD-PBE0 has 1/ε∞ = 0.276 of exact exchange, by the film's calculated ε∞, and HISS is a double range-separated hybrid. An even number of electrons was relaxed without spin, and then tested for a lower magnetic state in r²SCAN, but in the hybrids only at saddles with a narrow gap. \"HSE06, relaxed\" is no single point, but has each structure converged again in HSE06. At each charge DFT relaxed starting structures about the site, and for a full shell that stayed there a learned potential proposed more. The lowest form at the site was taken, which needn't be the lowest in the cell. Where hops were searched, it then settled, step by step, into any lower minimum that it reaches with its electrons kept, either over less than 0.2 eV or, if that minimum is no hop away, by a way no higher than its lowest hop. Values are for the settled form unless they say otherwise. A vacancy lies at that O site of the perfect film which is left over when all O are matched to those by the least movement, so it can move while trapped electrons stay on some of the same metals. An ionised one often settles at another site, and its main level then includes that move. Annealing, which wasn't done, would let an ionised one find lower sites and the glass close up further about it, and so raise its levels. A formation energy has the Fermi level at the conduction edge, counts O from ½O₂ and H from ½H₂ at rest, and has Kumagai and Oba's correction for a charge's images. A level (q/q′) is the Fermi level at which those charges tie. Levels are counted from the same method's conduction edge in the perfect cell, with its atoms at rest, so a negative one is in the gap and a positive one in the band. That edge is at Γ, from a 2×2×2 mesh. Electrons that spread over more than a quarter of the atoms are the band's, and give no value. Atoms' shares and charges, lengths and harmonic wavenumbers are r²SCAN's. A free energy adds the ideal gas and three modes for each atom that comes or goes, and no other change in the film's vibrations or edges. To see whether the glass itself had relaxed, each full shell's form was undone, with any missing O put back in the best of up to 25 holes. A form one hop away wasn't, and may include such a gain. It's the end of one of the lowest few hops, and others may end lower. In, Ga and Zn count as bonded to O within 2.65, 2.35 and 2.5 Å, and to H within 2.45, 2.2 and 2.25. A bond to O is broken or made if it passes that by 0.15 Å on both sides. Coordinates are in Å from the O, the vacant site, the H or the middle of two H.", "film's_making": "The film is modelled by 8 cubic, periodic and stoichiometric cells of 168 atoms, with no surface and no hydrogen of their own. A learned potential cooled each from a melt, at 10 K/ps from 1,900 to 700 K, at no pressure. r²SCAN relaxed the cells to zero pressure, though a cube keeps a shear stress of about 1 GPa, and aged them: it put a vacancy (neutral, and +2) or a proton at each O, or a hydride beside each metal atom, relaxed, undid that and relaxed again, and kept any form that was over 0.04 eV lower with no O–O or metal–metal bond. A wider search can still find lower ones. A sputtered or ALD film isn't made so, and its structure may differ.", "known_errors": "At 34 sites r²SCAN's search was repeated with twice the effort and another seed. Of their 60 forms, 49 kept their energy within 0.05 eV. Seven came out lower, by up to 0.4 eV (about 30% of r²SCAN's gap), and four higher, by up to 0.75. Forms in five compositions were relaxed again in cells eight times as large, in r²SCAN at the lower cutoff and with no new search. Some bare vacancies then gave their electrons to the band, and fell by 0.4 to 1.5 eV (30% of r²SCAN's gap or more), so the small cell can hold forms that a film wouldn't. They were all three neutral ones whose filled level lay within 0.3 eV of the conduction edge, three of 13 from there to 0.7, and seven of nine at +1 within 0.6, but none of 13 deeper forms. With electrons kept at the defect, 39 levels moved by 0.05 eV (root mean square; 4% of that gap), and 81 formation energies by 0.06, but 20 others, in which more than five atoms move over 0.5 Å, by 0.18 (15%). At the same structures, 16 r²SCAN levels differed in VASP by 0.04 eV, and 40 formation energies by 0.07 (root mean squares; 3 and 5% of the gap). From each method's conduction edge, 29 levels lay on average 0.57 eV higher in r²SCAN than in the RPA with G₀W₀'s edge, and 0.40 higher in HSE06 (19 and 14% of G₀W₀'s gap). DD-PBE0's and HISS's differed from the RPA's by 2 and 5% of it (root mean squares), though their gaps are 17% wider. Where the ionised vacancy barely stays at its site, how far it settles depends on the search. ", "lab_check": "We found no measured thermodynamic level or formation energy of this defect in an amorphous film, so those and their trends with composition are unchecked. In crystalline ZnO, each method makes the vacancy deep, with no stable +1 charge, as is observed. Its filled level's depth there was 32% (1.0 eV) less than its absorption peak's energy in HSE06, which misses our bar of 0.8 eV, and 9 to 11% less in DD-PBE0 and HISS. With no bar set, 53 neutral vacancies' filled levels in amorphous InGaZnO₄ were compared with the mean optical depths of states in two sorts of transistor, which were put down to vacancies only by comparison with DFT. On average HSE06's were 17 and 31% too shallow, DD-PBE0's 36 and 13% too deep, and HISS's within 15%. HSE06's gap of amorphous InGaZnO₄ is 21% under measured ones, and DD-PBE0's and HISS's are 8 to 9% over.", "cell": {"atoms": "In24 Ga24 Zn24 O96", "side_Å": 12.93, "film's_density_g/cm³": 5.84}, "site": "cell 1, site 77 (In2Zn2), an O that was chosen at random, apart from its cell's others", "that_O_in_the_perfect_film": {"its_metals_(and_how_many_O_each_has)": "Zn at 1.97 Å (4 O), Zn at 2.02 Å (5 O), In at 2.04 Å (5 O), In at 2.24 Å (6 O)", "Bader_charge_e": -1.28, "electron's_potential_energy_over_the_mean_at_O_eV": 0.43}, "cell's_gap_eV": {"r²SCAN": 1.29, "HSE06": 2.4, "DD-PBE0": 3.35, "HISS": 3.29, "HSE06, relaxed": 2.44}, "calculated_static_permittivity_in_the_correction": 13.1, "charges": [{"charge": "+2", "starting_structures": "28, of which 1 went to another place or bonding", "has_settled_at_another_O_site": {"its_metals_(and_how_many_O_each_has)": "Zn at 1.97 Å (4 O), Zn at 2.03 Å (4 O), In at 2.11 Å (6 O), In at 2.19 Å (6 O)", "Bader_charge_e": -1.27, "electron's_potential_energy_over_the_mean_at_O_eV": 0.38}, "from_the_chosen_site_Å": 3.13, "film's_change": {"furthest_move": "O by 3.11 Å", "move_over_0.5_Å": "1 O and 3 Zn", "bonds_broken": "1 In–O and 3 Zn–O", "bonds_made": "1 In–O and 5 Zn–O"}, "atoms_within_3.5_Å_xyz": "Zn -0.46 -0.74 -2.03; O 1.63 0.46 1.44; In 1.50 1.66 -0.47; O -2.00 -0.06 -1.21; In 0.57 -1.32 1.88; O -0.43 2.34 0.10; Zn -2.10 1.44 0.08; O -1.04 -2.45 1.12; O 2.09 -2.21 0.52; O 0.44 -2.39 -2.03; Zn 3.30 -0.68 0.53; O 3.27 0.68 -0.82", "of_which_the_images'_correction_in_r²SCAN_eV": 0.39, "formation_energy_at_the_chosen_site,_before_it_settles_eV": {"r²SCAN": 3.22, "HSE06": 3.43, "DD-PBE0": 4.28, "HISS": 4.51, "HSE06, relaxed": 3.47}}, {"charge": "+1", "starting_structures": "9, of which 5 gave electrons to the conduction band", "trapped_electrons": {"of_the_highest_filled_level": "In with 4 O has 25% (and gains 0.38 e)"}, "film's_change": {"furthest_move": "Zn by 0.89 Å", "move_over_0.5_Å": "1 Zn", "bonds_made": "1 Zn–O"}, "trapped_electrons'_Kohn–Sham_level_eV": {"r²SCAN": -0.14, "HSE06": -0.46, "DD-PBE0": -1.21, "HISS": -0.76, "HSE06, relaxed": -0.78}, "of_which_the_images'_correction_in_r²SCAN_eV": 0.13}, {"charge": "0", "starting_structures": "35", "trapped_electrons": {"of_the_highest_filled_level": "In with 2 O has 31% (and gains 0.96 e), Zn with 4 O has 10% (and gains 0.14 e)", "closest_of_those_metals": "In–Zn at 2.77 Å, against 3.18 in the perfect film"}, "film's_change": {"furthest_move": "O by 1.04 Å", "move_over_0.5_Å": "4 O, 1 In and 3 Zn", "bonds_broken": "3 In–O and 3 Zn–O", "bonds_made": "2 In–O and 3 Zn–O"}, "atoms_within_3.5_Å_xyz": "In -0.39 -0.52 -1.23; Zn 0.82 -1.16 1.18; O -1.43 1.56 -0.83; In -1.76 1.08 1.29; O -0.60 -0.31 2.47; O 2.22 0.69 1.30; Zn 1.37 2.31 0.72; O -0.56 -2.72 1.00; O -0.45 2.74 1.33; O -1.44 -0.19 -3.02; O -3.26 -0.30 0.68; O 1.25 3.03 -1.06", "trapped_electrons'_Kohn–Sham_level_eV": {"r²SCAN": -0.69, "HSE06": -1.31, "DD-PBE0": -2.16, "HISS": -1.81, "HSE06, relaxed": -1.45}, "a_lower_form_one_hop_away": {"hop": "the vacancy moves", "barrier_in_r²SCAN_eV": 1.9}}], "stable_charge_at_the_conduction_edge,_before_any_hop": {"r²SCAN": "+2", "HSE06": "+2", "DD-PBE0": "0", "HISS": "0", "HSE06, relaxed": "+2"}, "those_methods_agree_on_it": false, "notes": ["At charge +1, in r²SCAN and HSE06, the highest filled level lies over the conduction edge or within 0.6 eV of it, so in a larger cell the band may take its electrons."], "note_on_the_runs": "A run of rough relaxations has up to four, with the time of all and the steps of the longest.", "run_times": ["rough r²SCAN relaxations of a search, in our DFT code, 23 runs (167 to 168 atoms): 51 to 1,018 s each on 4 vCPUs (AMD EPYC, Intel Xeon).", "relaxations with a learned potential, and not DFT, 2 runs (167 atoms): 5 to 7 s each on one shared H100.", "rough r²SCAN relaxations of a search, in our DFT code, 20 runs (167 to 168 atoms): 48 to 660 s each on 8 vCPUs (AMD EPYC, Intel Xeon).", "r²SCAN relaxation and single point, in our DFT code, 7 runs (167 to 168 atoms): 153 to 676 s each on 8 vCPUs (AMD EPYC, Intel Xeon).", "single points in HSE06, DD-PBE0, HISS, with the search for lower states, in our DFT code, 4 runs (167 to 168 atoms): 38 to 60 s each on one H200.", "HSE06 relaxation and single point, in our DFT code, 4 runs (167 to 168 atoms): 20 to 25 s each on one H200.", "single points in HSE06, DD-PBE0, HISS, with the search for lower states, in our DFT code (167 atoms): 149 s on one H100.", "HSE06 relaxation and single point, in our DFT code (167 atoms): 60 s on one H100.", "the molecule O₂ in each method, in our DFT code (2 atoms): 231 s on 8 vCPUs (AMD EPYC).", "r²SCAN force constants by finite differences, in our DFT code (168 atoms): 205 s on 8 vCPUs (AMD EPYC).", "single points in r²SCAN, HSE06, DD-PBE0, HISS, with the search for lower states, in our DFT code (168 atoms): 117 s on one H200.", "single points in HSE06, with the search for lower states, in our DFT code (168 atoms): 53 s on one H200."]}